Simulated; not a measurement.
{"material": "amorphous SiO₂/largely crystalline HfO₂ with an oxide layer of 50% W and 50% Zr, at 10.9×10¹⁴ cations/cm²", "family": "thinner and thicker dipole layers between amorphous silica and largely crystalline hafnia", "design": {"dopant": "Zr", "codopant": "W", "share": 50, "cations": 12}, "added_cations_1e14_per_cm2": {"W": 5.44, "Zr": 5.44}, "method": "Learned potentials made this structure. NEP89 quenched the two films, and PET-MAD relaxed them, and then, with every mass set to 25 u, melted the middle of the stack at 5000 K, held it at 3200 K for 4.5 ps, cooled it to 1400 K in 9 ps and then to 100 K, and relaxed it. r²SCAN at 500 eV (PAW, Γ point, dipole correction) then relaxed it for up to 12 steps, towards 0.12 eV/Å. Atoms tagged 0 stayed where the potentials put them, and those tagged 2 moved as one body. The undoped stacks' and crystalline oxides' values were calculated beforehand in the DFT code, with the same PAW files. A threshold shift is the vacuum step of a blank, which is the same stack with a layer of HfO₂, less this stack's. The blank's layer has as many cations as this one. What HSE06 adds to the blank is taken from a blank with eight. No cell was tested for whether bonds still join the silica to the hafnia.", "check_against_measurements": "At this dose the method failed its check. With La, Al and Y, mean shifts from the blank were 0.37 V off, where predicting no shift gives 0.29, though the three came out in the measured order. From the stack with no layer, which wasn't the check's zero, they were 0.20 V off. The measured values were interpolated or scaled from other doses, and the other elements and quantities are unchecked at this one. No measured shift was compared for W. No measured shift was compared for Zr.", "limits": "There is no silicon channel, gate metal or fixed charge, and the layer was put at the interface by hand. The potentials have no explicit long-range electrostatics. PET-MAD's energies favour large dipoles more than r²SCAN's do, so it probably exaggerates differences between layers. The slab's free faces can set its gap. The melt's height is fixed by an assumed volume for each oxide, which the added thickness mostly repeats.", "note": "This is one small glass. Its step scatters from glass to glass by 0.6 to 1.2 V, depending on the layer, so only the mean of many is a prediction. A state's shares are as the DFT code divides it among the atoms, and another division would give other shares.", "zero_of_the_shifts": "The blank only adds HfO₂ to HfO₂, which should shift nothing, yet its vacuum step lies 0.41 ± 0.05 V from that of the stack with no layer, for an unknown cause. So the zero of these shifts is unsure by about that much, and those from the blank were mostly more negative than the measured ones. This layer's mean shift is negative from the blank and positive from the stack with no layer, so the calculation doesn't show which way it moves a threshold.", "threshold_shift_of_all_cells_V": {"mean": -0.16, "standard_error": 0.068, "cells": 128, "mean_from_the_stack_with_no_layer": 0.25}, "r2SCAN": {"vacuum_step_hafnia_less_silica_eV": -1.654, "slab_gap_eV": 3.162, "highest_filled_state_shares": {"Si": 0.0, "O": 0.94, "Hf": 0.05, "W": 0.0, "Zr": 0.01}, "lowest_empty_state_shares": {"Si": 0.0, "O": 0.4, "Hf": 0.02, "W": 0.54, "Zr": 0.04}, "threshold_shift_V": -0.143, "largest_force_left_eV_per_angstrom": 0.072, "dopants": {"W": {"effective_coordination_number": 4.45, "oxygen_bond_angstrom": 1.821, "share_of_its_oxygens_on_Si": 0.16, "share_of_its_oxygens_on_Hf": 0.32}, "Zr": {"effective_coordination_number": 5.15, "oxygen_bond_angstrom": 2.074, "share_of_its_oxygens_on_Si": 0.29, "share_of_its_oxygens_on_Hf": 0.39}}, "Si_O_Si_bridges": 42, "oxygens_on_one_Si": 12, "O_O_bonds": 0}, "structure_from_the_learned_potentials": {"cell_angstrom": [10.5, 10.5, 32.0], "elements": "Si O Si O O O O Si Si Si O Si Si O O O O O Si O O O Si Si O O Si O O Si Si O Si O O O O O Si O O Si O O O O O Si Si O O O O Si Si O O O O O O Si Si O O O O Si O Si O O O Hf Hf O Hf Hf O Hf Hf O O O O O O O O O Hf Hf Hf O O O O O O O Hf Hf Hf Hf O O O O Hf O O O Hf O O Hf O O O O O Hf O O O O O Hf O O O O Hf O Hf Hf Hf Hf O O O O O Hf O W O O W O O Zr O O O W Zr O O O O O O W O O O O W O Zr O Zr O O Zr W O O Zr O O O O O O", "tags": "111110010000110110011101010101100001001110000101001011000001110010111011222111211211211111222111121211121212111112122212112122121112111112111221111111111111111111111111111111111111111111", "positions_angstrom": [[6.394, 7.051, 9.567], [0.446, 0.498, 12.302], [2.002, 4.355, 10.648], [4.086, 1.378, 12.693], [8.473, 6.815, 13.229], [4.228, 0.771, 6.04], [3.615, 0.023, 8.394], [10.127, 5.938, 10.078], [8.544, 1.323, 6.156], [1.654, 8.799, 6.66], [7.317, 7.693, 6.137], [6.32, 3.353, 6.192], [8.574, 3.486, 10.776], [7.278, 2.974, 9.983], [10.498, 6.438, 8.581], [9.081, 4.732, 9.896], [9.819, 2.404, 10.876], [3.289, 8.769, 6.491], [4.272, 9.977, 7.009], [6.588, 8.623, 9.577], [4.922, 5.515, 16.974], [9.505, 7.207, 10.849], [1.027, 1.058, 5.871], [5.862, 3.062, 9.236], [3.034, 5.487, 8.057], [4.734, 2.319, 10.178], [7.544, 6.204, 6.78], [6.96, 6.563, 11.026], [8.376, 9.32, 8.02], [6.748, 9.652, 10.788], [8.374, 6.277, 14.751], [3.107, 3.1, 7.166], [0.102, 6.146, 7.001], [7.594, 2.522, 5.607], [7.888, 10.376, 5.74], [5.386, 9.915, 11.528], [9.104, 5.886, 6.473], [1.35, 9.315, 8.202], [4.109, 2.596, 11.68], [9.827, 10.498, 9.876], [0.774, 5.314, 11.07], [2.081, 4.222, 7.701], [1.308, 1.248, 7.477], [0.946, 4.78, 6.694], [2.177, 1.953, 5.093], [2.56, 3.166, 11.602], [8.712, 1.345, 7.8], [3.505, 7.391, 14.109], [7.343, 9.203, 6.74], [6.665, 4.953, 6.199], [5.197, 3.741, 12.328], [1.139, 9.95, 5.613], [7.337, 0.429, 9.982], [4.088, 5.597, 9.255], [8.544, 0.18, 8.924], [5.803, 9.532, 7.132], [6.145, 2.661, 7.67], [0.892, 7.412, 6.352], [7.179, 6.339, 8.358], [8.041, 3.981, 12.232], [1.564, 3.754, 9.18], [0.185, 1.016, 10.781], [2.012, 0.276, 8.588], [4.918, 3.121, 5.355], [3.284, 5.334, 10.61], [10.025, 1.533, 5.511], [1.651, 0.905, 10.043], [8.189, 7.381, 11.769], [5.321, 4.573, 9.13], [3.613, 2.255, 5.866], [4.797, 7.013, 9.329], [3.45, 8.178, 12.719], [1.99, 9.589, 25.058], [8.996, 7.917, 26.188], [0.257, 5.481, 24.58], [9.005, 1.612, 22.178], [8.946, 2.597, 24.016], [3.469, 0.671, 21.602], [9.006, 4.491, 25.086], [1.654, 5.611, 19.315], [5.498, 7.641, 22.409], [7.247, 6.672, 26.316], [3.898, 2.477, 20.567], [7.243, 1.05, 23.84], [5.494, 1.525, 25.763], [6.703, 0.311, 20.021], [7.169, 8.869, 22.524], [1.679, 6.388, 17.409], [3.786, 3.572, 23.348], [6.699, 8.151, 18.097], [3.737, 0.19, 25.595], [7.238, 0.189, 25.607], [5.494, 7.926, 26.182], [5.881, 6.821, 20.626], [3.63, 1.048, 23.734], [9.83, 8.342, 17.972], [6.93, 5.282, 18.635], [3.749, 9.112, 26.898], [0.128, 8.916, 22.753], [8.997, 1.521, 25.779], [5.34, 6.582, 18.71], [6.582, 3.984, 16.947], [5.861, 2.188, 19.936], [3.757, 5.484, 24.579], [4.55, 8.398, 14.92], [1.996, 1.525, 25.76], [7.912, 2.87, 19.852], [1.985, 7.018, 24.382], [7.552, 5.238, 20.666], [5.574, 1.341, 22.057], [7.296, 6.194, 22.637], [2.42, 3.974, 17.884], [2.005, 2.551, 24.004], [5.507, 4.498, 25.075], [4.006, 5.87, 14.272], [0.236, 0.187, 25.606], [5.487, 7.018, 24.376], [3.746, 6.67, 26.319], [3.988, 8.094, 18.326], [0.242, 9.107, 26.907], [2.458, 3.685, 15.365], [7.42, 0.265, 21.87], [7.236, 9.11, 26.907], [5.608, 2.792, 18.094], [2.006, 4.495, 25.077], [0.247, 6.666, 26.325], [7.208, 3.528, 23.627], [7.262, 5.482, 24.578], [0.268, 3.55, 23.487], [1.61, 7.21, 20.489], [9.085, 9.754, 20.897], [5.496, 9.59, 25.046], [3.921, 4.436, 21.274], [0.221, 6.359, 22.68], [0.18, 0.316, 21.82], [9.092, 7.611, 22.352], [5.535, 2.491, 23.945], [1.993, 7.921, 26.187], [10.47, 1.778, 20.093], [1.92, 4.495, 21.128], [0.307, 0.998, 23.806], [9.0, 7.014, 24.38], [8.99, 9.585, 25.061], [1.908, 7.936, 22.265], [8.536, 3.465, 17.428], [1.956, 2.607, 16.794], [1.891, 9.888, 21.34], [5.919, 4.025, 21.034], [6.607, 3.654, 13.506], [8.986, 4.416, 21.724], [1.054, 1.623, 15.226], [4.409, 9.944, 13.215], [7.835, 4.719, 14.705], [4.967, 10.144, 16.954], [2.188, 7.248, 15.104], [0.767, 0.26, 14.13], [8.391, 8.872, 19.087], [3.044, 1.314, 17.239], [9.248, 0.912, 14.25], [0.15, 9.311, 14.96], [6.953, 1.942, 13.469], [1.942, 9.402, 17.266], [7.818, 8.968, 11.835], [9.233, 2.303, 18.652], [7.148, 7.052, 15.466], [7.184, 1.954, 16.066], [7.966, 9.811, 16.139], [5.652, 3.696, 15.041], [7.656, 0.682, 14.992], [8.71, 0.674, 18.323], [6.243, 8.666, 16.072], [9.745, 6.553, 15.547], [3.106, 5.455, 16.053], [10.48, 4.452, 19.416], [3.954, 8.893, 22.264], [0.553, 7.815, 16.427], [3.542, 9.81, 17.974], [3.79, 0.067, 19.596], [0.348, 2.311, 17.547], [0.162, 3.524, 21.22], [3.882, 6.112, 22.581], [1.768, 1.868, 22.017], [6.227, 10.141, 14.346], [3.757, 5.527, 19.58], [2.452, 10.27, 14.02], [8.583, 7.158, 20.403]]}, "structure_after_r2SCAN": {"cell_angstrom": [10.5, 10.5, 32.0], "elements": "Si O Si O O O O Si Si Si O Si Si O O O O O Si O O O Si Si O O Si O O Si Si O Si O O O O O Si O O Si O O O O O Si Si O O O O Si Si O O O O O O Si Si O O O O Si O Si O O O Hf Hf O Hf Hf O Hf Hf O O O O O O O O O Hf Hf Hf O O O O O O O Hf Hf Hf Hf O O O O Hf O O O Hf O O Hf O O O O O Hf O O O O O Hf O O O O Hf O Hf Hf Hf Hf O O O O O Hf O W O O W O O Zr O O O W Zr O O O O O O W O O O O W O Zr O Zr O O Zr W O O Zr O O O O O O", "tags": "111110010000110110011101010101100001001110000101001011000001110010111011222111211211211111222111121211121212111112122212112122121112111112111221111111111111111111111111111111111111111111", "positions_angstrom": [[6.376, 7.043, 9.558], [0.368, 0.49, 12.276], [1.965, 4.375, 10.634], [3.959, 1.308, 12.592], [8.418, 6.74, 13.205], [4.228, 0.771, 6.04], [3.615, 0.023, 8.394], [10.084, 5.938, 10.068], [8.544, 1.323, 6.156], [1.654, 8.799, 6.66], [7.317, 7.693, 6.137], [6.32, 3.353, 6.192], [8.531, 3.47, 10.772], [7.234, 2.949, 9.988], [10.498, 6.438, 8.581], [9.032, 4.731, 9.908], [9.789, 2.403, 10.842], [3.289, 8.769, 6.491], [4.272, 9.977, 7.009], [6.605, 8.608, 9.57], [4.673, 5.445, 16.892], [9.45, 7.202, 10.835], [1.027, 1.058, 5.871], [5.828, 3.057, 9.228], [3.034, 5.487, 8.057], [4.669, 2.292, 10.112], [7.544, 6.204, 6.78], [6.905, 6.544, 11.026], [8.376, 9.32, 8.02], [6.733, 9.629, 10.79], [8.21, 6.214, 14.719], [3.107, 3.1, 7.166], [0.102, 6.146, 7.001], [7.594, 2.522, 5.607], [7.888, 10.376, 5.74], [5.345, 9.839, 11.509], [9.104, 5.886, 6.473], [1.35, 9.315, 8.202], [4.025, 2.548, 11.609], [9.833, 10.484, 9.856], [0.734, 5.322, 11.06], [2.081, 4.222, 7.701], [1.308, 1.248, 7.477], [0.946, 4.78, 6.694], [2.177, 1.953, 5.093], [2.499, 3.166, 11.57], [8.712, 1.345, 7.8], [3.257, 7.346, 14.037], [7.343, 9.203, 6.74], [6.665, 4.953, 6.199], [5.116, 3.688, 12.248], [1.139, 9.95, 5.613], [7.342, 0.409, 9.999], [4.073, 5.606, 9.263], [8.544, 0.18, 8.924], [5.803, 9.532, 7.132], [6.145, 2.661, 7.67], [0.892, 7.412, 6.352], [7.179, 6.339, 8.358], [7.988, 3.918, 12.242], [1.542, 3.765, 9.169], [0.164, 1.023, 10.754], [2.012, 0.276, 8.588], [4.918, 3.121, 5.355], [3.249, 5.352, 10.607], [10.025, 1.533, 5.511], [1.64, 0.914, 10.04], [8.138, 7.354, 11.765], [5.304, 4.577, 9.151], [3.613, 2.255, 5.866], [4.781, 7.023, 9.317], [3.201, 8.154, 12.651], [1.705, 9.468, 24.986], [8.711, 7.797, 26.116], [-0.028, 5.36, 24.508], [8.728, 1.507, 22.124], [8.656, 2.481, 23.956], [3.185, 0.594, 21.524], [8.72, 4.371, 25.014], [1.391, 5.517, 19.25], [5.22, 7.528, 22.343], [6.961, 6.552, 26.244], [3.626, 2.376, 20.483], [6.954, 0.933, 23.771], [5.209, 1.405, 25.69], [6.445, 0.202, 19.944], [6.883, 8.766, 22.456], [1.448, 6.336, 17.367], [3.5, 3.46, 23.275], [6.448, 8.054, 18.012], [3.452, 0.069, 25.523], [6.953, 0.069, 25.535], [5.208, 7.805, 26.11], [5.596, 6.734, 20.552], [3.35, 0.937, 23.663], [9.598, 8.327, 17.943], [6.668, 5.201, 18.566], [3.463, 8.991, 26.826], [-0.156, 8.806, 22.668], [8.711, 1.401, 25.706], [5.077, 6.501, 18.633], [6.365, 3.91, 16.881], [5.596, 2.088, 19.852], [3.472, 5.364, 24.506], [4.336, 8.326, 14.829], [1.71, 1.405, 25.688], [7.644, 2.75, 19.8], [1.7, 6.898, 24.31], [7.275, 5.156, 20.593], [5.303, 1.238, 21.977], [7.0, 6.084, 22.568], [2.175, 3.901, 17.854], [1.719, 2.435, 23.941], [5.222, 4.377, 25.003], [3.739, 5.814, 14.189], [-0.05, 0.067, 25.533], [5.202, 6.897, 24.304], [3.461, 6.55, 26.247], [3.754, 8.025, 18.199], [-0.043, 8.987, 26.835], [2.194, 3.629, 15.326], [7.146, 0.157, 21.803], [6.951, 8.99, 26.835], [5.382, 2.715, 18.013], [1.72, 4.375, 25.005], [-0.038, 6.546, 26.253], [6.922, 3.411, 23.563], [6.976, 5.361, 24.506], [-0.02, 3.439, 23.43], [1.348, 7.116, 20.432], [8.805, 9.672, 20.833], [5.21, 9.47, 24.974], [3.648, 4.339, 21.193], [-0.058, 6.236, 22.61], [-0.094, 0.217, 21.744], [8.822, 7.493, 22.285], [5.249, 2.376, 23.875], [1.707, 7.8, 26.115], [10.19, 1.694, 20.05], [1.653, 4.393, 21.052], [0.036, 0.88, 23.738], [8.714, 6.894, 24.308], [8.705, 9.464, 24.989], [1.638, 7.843, 22.2], [8.314, 3.428, 17.391], [1.72, 2.542, 16.76], [1.627, 9.799, 21.288], [5.644, 3.927, 20.95], [6.498, 3.593, 13.45], [8.699, 4.335, 21.657], [0.801, 1.541, 15.222], [4.238, 9.872, 13.118], [7.694, 4.651, 14.681], [4.741, 10.089, 16.863], [1.964, 7.209, 15.06], [0.613, 0.188, 14.096], [8.116, 8.822, 19.015], [2.827, 1.256, 17.199], [9.052, 0.78, 14.179], [-0.019, 9.21, 14.868], [6.786, 1.864, 13.406], [1.709, 9.364, 17.184], [7.779, 8.943, 11.862], [8.985, 2.245, 18.603], [6.943, 7.004, 15.345], [7.014, 1.898, 15.992], [7.736, 9.735, 16.105], [5.491, 3.646, 14.95], [7.459, 0.598, 14.93], [8.468, 0.615, 18.254], [6.015, 8.59, 15.994], [9.538, 6.484, 15.58], [2.856, 5.409, 15.972], [10.208, 4.341, 19.355], [3.675, 8.776, 22.218], [0.335, 7.782, 16.406], [3.316, 9.752, 17.884], [3.55, -0.038, 19.53], [0.127, 2.23, 17.525], [-0.116, 3.443, 21.172], [3.612, 5.995, 22.514], [1.483, 1.781, 21.947], [6.027, 10.064, 14.284], [3.489, 5.447, 19.516], [2.319, 10.263, 14.047], [8.293, 7.073, 20.344]]}, "run_times": ["melt and quench of 2 cells with the learned potential PET-MAD, 64 runs (186 atoms): 4,592 to 6,851 s each on 4 vCPUs (AMD EPYC).", "r²SCAN relaxation, 128 runs (186 atoms): 148 to 1,033 s each on 16 vCPUs (AMD EPYC, Intel Xeon).", "HSE06 single point, 4 runs (186 atoms): 611 to 1,264 s each on 16 vCPUs (AMD EPYC, Intel Xeon)."]}